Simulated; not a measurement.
{"formula": "Y2FeCo2", "space_group": "Immm", "property": "relaxed structure and formation energy", "method": {"name": "r²SCAN", "program": "dft", "known_error": "On magnetic metals in our tests, it missed measured formation enthalpies by 0.08 eV per atom and volumes by 2% on average. Its competing phases and elements may have used any of our builds. Put on one zero, their energies agreed within 0.13 meV per atom in nine of ten, but about one magnetic run in fifty ended in another state."}, "notes": ["A learned potential took the relaxation's first steps, and DFT finished it. No distortion of lower symmetry was looked for, except any that an order of spins or orbitals brings, so the crystal may be unstable against one.", "The hull is built from a list of measured and predicted phases of these elements, in the same method. Most of those were relaxed by a learned potential and then loosely by DFT, which in a few left the potential's cell as it was.", "In our tests the cohesive energies of 22 transition metals missed by 0.4 eV per atom on average, and a compound carries its elements' errors in proportion.", "The states at the Fermi level are averaged over about 0.1 eV.", "The formation energy is relative to hcp Y (ferromagnetic in r²SCAN, unlike the real metal; the moments lower that metal by about 40 meV per Y atom), ferromagnetic bcc Fe and ferromagnetic fcc Co (lower in r²SCAN than its usual form).", "Our list of phases has no other structure of this formula, so none was compared.", "r²SCAN puts the magnetic metals Cr, Fe and Co too low in energy beside many of their compounds, so one that has been made can seem unstable, most of all where that element is among its competing phases. In our tests, the formation energies of CoSb, Co₂P, Zr₂Co, HfCo₂, FeGe, FeSi and Cr₃Si lay about 0.1 to 0.2 eV per atom above measured ones, but those of Pt's alloys with Cr or Fe (CrPt₃, FePt, FePt₃ and Fe₃Pt) lay about as far below.", "r²SCAN can give a metal moments that are too large, or that the real one lacks, and can choose the wrong order."], "values": {"formation_energy_eV_per_atom": -0.078, "energy_above_hull_meV_per_atom": 56, "cohesive_energy_eV_per_atom": 4.55, "band_gap_eV": 0.0, "states_at_fermi_level_per_eV_per_atom": 0.65, "unenhanced_sommerfeld_coefficient_mJ_per_K2_per_mol_of_atoms": 1.53, "density_g_per_cm3": 6.46, "volume_Å3_per_atom": 18.08, "magnetic_order": "antiferromagnetic", "kind_of_order_is_decided_in_this_method": true, "net_moment_μB_per_formula_unit": 0.0, "dimensions_of_bonding": 3, "is_polar": false, "nearest_neighbours_Å": {"Co–Co": 2.42, "Fe–Co": 2.44, "Y–Co": 2.92}, "neighbours": {"Y": "6 Co (4 at 2.92 and 2 at 2.94 Å), 4 Fe (2 at 3.13 and 2 at 3.28 Å) and 5 Y (4 at 3.40 and 1 at 3.47 Å)", "Fe": "4 Co at 2.44 Å and 8 Y (4 at 3.13 and 4 at 3.28 Å) [icosahedron]", "Co": "2 Co at 2.42 and 2.78 Å, 2 Fe at 2.44 Å and 6 Y (4 at 2.92 and 2 at 2.94 Å)"}, "lowest_mixture_of_other_formulas": [{"formula": "FeCo", "space_group": "Pm-3m", "share_of_atoms": 0.4, "formation_energy_eV_per_atom": -0.219, "structure_is_from": "the Materials Project"}, {"formula": "YCo", "space_group": "R-3m", "share_of_atoms": 0.4, "formation_energy_eV_per_atom": -0.116, "structure_is_from": "the Materials Project"}, {"formula": "Y", "share_of_atoms": 0.2}], "energy_above_that_mixture_meV_per_atom": 56}, "structure": {"cell": {"a": 4.019, "b": 5.198, "c": 8.656}, "sites": [["Y", "4i", 0, 0, 0.2995], ["Fe", "2b", 0, 0.5, 0.5], ["Co", "4g", 0, 0.2677, 0]], "relaxed_in": "r²SCAN", "before_relaxation": {"source": "a calculated one from the Alexandria database", "space_group": "Immm", "cell": {"a": 3.939, "b": 5.269, "c": 8.581}, "sites": [["Y", "4i", 0, 0, 0.2999], ["Fe", "2b", 0, 0.5, 0.5], ["Co", "4g", 0, 0.2621, 0]]}}, "notes_on_the_results": {"notes": ["The relaxed crystal is itself among the listed phases, one from Alexandria."]}, "run_times": {"relaxation_and_ground_state": ["The learned potential PET-OMat, first guess at the structure, which DFT may not use (5 atoms): 11 s on 4 vCPUs (AMD EPYC).", "r²SCAN single point, 4 runs (spin-polarised): from 44 s (5 atoms, 120 k-points) to 2.9 min (5 atoms, 576 k-points, light settings) on 4 vCPUs, summing to 8.3 min.", "r²SCAN single point, 2 runs (10 atoms, 288 k-points, spin-polarised, light settings): 75 to 82 s each on 16 vCPUs (AMD EPYC).", "r²SCAN relaxation, 3 runs (spin-polarised): from 9 s (10 atoms, 240 k-points, 2 steps) to 13 s (5 atoms, 480 k-points, 8 steps) on 16 vCPUs (AMD EPYC), summing to 33 s.", "r²SCAN relaxation (10 atoms, 240 k-points, spin-polarised, 8 steps): 5 s on one H100 GPU.", "r²SCAN single point, 9 runs: from 9 s (5 atoms, 576 k-points, spin-polarised, light settings) to 91 s (10 atoms, 288 k-points, spin-polarised, light settings) on 4 vCPUs, summing to 5.9 min.", "r²SCAN single point, with its SCF unconverged, 2 runs (10 atoms, 288 k-points, spin-polarised, light settings): 4.6 to 6.0 min each on 4 vCPUs (Intel Xeon).", "r²SCAN single point with band energies (10 atoms, 480 k-points, bands at 240 k-points, spin-polarised): 29 s on 16 vCPUs (Intel Xeon).", "Together these used 2.6 vCPU-hours and 5 s of an H100."]}}